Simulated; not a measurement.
{"formula": "C30H44N2O4", "space_group": "P-1", "property": "electric field gradients and quadrupole couplings", "method": {"name": "r²SCAN+rVV10", "program": "dft", "known_error": "In our tests on 74 crystals, 83 quadrupole couplings of various elements lay typically 10% from the measured ones, and within 25% four times in five, though small ones can be far off."}, "notes": ["The gradients are for atoms at rest. Vzz is the tensor's principal value of largest size. A coupling is the size of eQVzz/h, for the isotope's tabulated quadrupole moment Q (Stone, IAEA, INDC(NDS)-0833, 2021). A site's number counts its element's sites in the structure's order.", "Our tests had no ²H, and no ¹⁴N in a molecule. Where water or a CH₃, NH₃ or NH₄ group turns, a measured coupling is an average, and can be far smaller.", "The remaining notes are on the crystal's structure and ground state.", "In a crystal of molecules, the gap in r²SCAN+rVV10 was typically 35 to 45% narrower than by G₀W₀ in our tests."], "values": {"sites": {"C1": {"Vzz_1e21_V_per_m2": -3.4, "asymmetry": 0.27}, "C2": {"Vzz_1e21_V_per_m2": -0.37, "asymmetry": 0.3}, "C3": {"Vzz_1e21_V_per_m2": -0.38, "asymmetry": 0.55}, "C4": {"Vzz_1e21_V_per_m2": 1.35, "asymmetry": 0.47}, "C5": {"Vzz_1e21_V_per_m2": -3.7, "asymmetry": 0.12}, "C6": {"Vzz_1e21_V_per_m2": 1.24, "asymmetry": 0.16}, "C7": {"Vzz_1e21_V_per_m2": -0.27, "asymmetry": 0.4}, "C8": {"Vzz_1e21_V_per_m2": -0.51, "asymmetry": 0.43}, "C9": {"Vzz_1e21_V_per_m2": 1.09, "asymmetry": 0.67}, "C10": {"Vzz_1e21_V_per_m2": 0.28, "asymmetry": 0.29}, "C11": {"Vzz_1e21_V_per_m2": 3.1, "asymmetry": 0.19}, "C12": {"Vzz_1e21_V_per_m2": 4.52, "asymmetry": 0.03}, "C13": {"Vzz_1e21_V_per_m2": 3.18, "asymmetry": 0.37}, "C14": {"Vzz_1e21_V_per_m2": -0.34, "asymmetry": 0.66}, "C15": {"Vzz_1e21_V_per_m2": -0.75, "asymmetry": 0.63}, "H1": {"Vzz_1e21_V_per_m2": 2.74, "asymmetry": 0.02, "isotope": "2H", "quadrupole_coupling_size_MHz": 0.189, "highest_NQR_line_MHz": 0.143}, "H2": {"Vzz_1e21_V_per_m2": 2.69, "asymmetry": 0.02, "isotope": "2H", "quadrupole_coupling_size_MHz": 0.186, "highest_NQR_line_MHz": 0.141}, "H3": {"Vzz_1e21_V_per_m2": 2.73, "asymmetry": 0.03, "isotope": "2H", "quadrupole_coupling_size_MHz": 0.189, "highest_NQR_line_MHz": 0.143}, "H4": {"Vzz_1e21_V_per_m2": 2.37, "asymmetry": 0.24, "isotope": "2H", "quadrupole_coupling_size_MHz": 0.164, "highest_NQR_line_MHz": 0.133}, "H5": {"Vzz_1e21_V_per_m2": 2.73, "asymmetry": 0.03, "isotope": "2H", "quadrupole_coupling_size_MHz": 0.189, "highest_NQR_line_MHz": 0.143}, "H6": {"Vzz_1e21_V_per_m2": 2.97, "asymmetry": 0.1, "isotope": "2H", "quadrupole_coupling_size_MHz": 0.205, "highest_NQR_line_MHz": 0.159}, "H7": {"Vzz_1e21_V_per_m2": 2.71, "asymmetry": 0.02, "isotope": "2H", "quadrupole_coupling_size_MHz": 0.188, "highest_NQR_line_MHz": 0.142}, "H8": {"Vzz_1e21_V_per_m2": 2.59, "asymmetry": 0.07, "isotope": "2H", "quadrupole_coupling_size_MHz": 0.179, "highest_NQR_line_MHz": 0.137}, "H9": {"Vzz_1e21_V_per_m2": 2.71, "asymmetry": 0.02, "isotope": "2H", "quadrupole_coupling_size_MHz": 0.187, "highest_NQR_line_MHz": 0.141}, "H10": {"Vzz_1e21_V_per_m2": 2.71, "asymmetry": 0.02, "isotope": "2H", "quadrupole_coupling_size_MHz": 0.187, "highest_NQR_line_MHz": 0.142}, "H11": {"Vzz_1e21_V_per_m2": 2.82, "asymmetry": 0.02, "isotope": "2H", "quadrupole_coupling_size_MHz": 0.195, "highest_NQR_line_MHz": 0.147}, "H12": {"Vzz_1e21_V_per_m2": 2.63, "asymmetry": 0.07, "isotope": "2H", "quadrupole_coupling_size_MHz": 0.182, "highest_NQR_line_MHz": 0.139}, "H13": {"Vzz_1e21_V_per_m2": 2.79, "asymmetry": 0.01, "isotope": "2H", "quadrupole_coupling_size_MHz": 0.193, "highest_NQR_line_MHz": 0.145}, "H14": {"Vzz_1e21_V_per_m2": 2.84, "asymmetry": 0.08, "isotope": "2H", "quadrupole_coupling_size_MHz": 0.196, "highest_NQR_line_MHz": 0.151}, "H15": {"Vzz_1e21_V_per_m2": 2.75, "asymmetry": 0.03, "isotope": "2H", "quadrupole_coupling_size_MHz": 0.19, "highest_NQR_line_MHz": 0.144}, "H16": {"Vzz_1e21_V_per_m2": 2.7, "asymmetry": 0.03, "isotope": "2H", "quadrupole_coupling_size_MHz": 0.187, "highest_NQR_line_MHz": 0.141}, "H17": {"Vzz_1e21_V_per_m2": 2.8, "asymmetry": 0.02, "isotope": "2H", "quadrupole_coupling_size_MHz": 0.194, "highest_NQR_line_MHz": 0.146}, "H18": {"Vzz_1e21_V_per_m2": 2.69, "asymmetry": 0.03, "isotope": "2H", "quadrupole_coupling_size_MHz": 0.186, "highest_NQR_line_MHz": 0.141}, "H19": {"Vzz_1e21_V_per_m2": 2.69, "asymmetry": 0.06, "isotope": "2H", "quadrupole_coupling_size_MHz": 0.186, "highest_NQR_line_MHz": 0.142}, "H20": {"Vzz_1e21_V_per_m2": 2.86, "asymmetry": 0.07, "isotope": "2H", "quadrupole_coupling_size_MHz": 0.198, "highest_NQR_line_MHz": 0.152}, "H21": {"Vzz_1e21_V_per_m2": 2.74, "asymmetry": 0.03, "isotope": "2H", "quadrupole_coupling_size_MHz": 0.19, "highest_NQR_line_MHz": 0.143}, "H22": {"Vzz_1e21_V_per_m2": 2.71, "asymmetry": 0.02, "isotope": "2H", "quadrupole_coupling_size_MHz": 0.187, "highest_NQR_line_MHz": 0.142}, "O1": {"Vzz_1e21_V_per_m2": 13.7, "asymmetry": 0.42, "isotope": "17O", "quadrupole_coupling_size_MHz": 8.49, "highest_NQR_line_MHz": 2.47}, "O2": {"Vzz_1e21_V_per_m2": 16.7, "asymmetry": 0.6, "isotope": "17O", "quadrupole_coupling_size_MHz": 10.4, "highest_NQR_line_MHz": 2.92}, "N": {"Vzz_1e21_V_per_m2": -8.01, "asymmetry": 0.57, "Vzz_axis": "at 42° to its shortest bond (to C)", "isotope": "14N", "quadrupole_coupling_size_MHz": 3.96, "highest_NQR_line_MHz": 3.53}}}, "structure": {"cell": {"a": 5.489, "b": 10.999, "c": 10.903, "alpha": 91.71, "beta": 92.22, "gamma": 100.83}, "sites": [["C", "2i", 0.0169, 0.2404, 0.4634], ["C", "2i", 0.0275, 0.6688, 0.8881], ["C", "2i", 0.0226, 0.7825, 0.9706], ["C", "2i", 0.0957, 0.0509, 0.2999], ["C", "2i", 0.1256, 0.9594, 0.6376], ["C", "2i", 0.1633, 0.8657, 0.5555], ["C", "2i", 0.2146, 0.4252, 0.1129], ["C", "2i", 0.2157, 0.5421, 0.1913], ["C", "2i", 0.243, 0.2534, 0.4009], ["C", "2i", 0.2607, 0.8788, 0.9703], ["C", "2i", 0.2751, 0.1565, 0.3202], ["C", "2i", 0.2952, 0.1572, 0.7351], ["C", "2i", 0.4323, 0.3615, 0.4196], ["C", "2i", 0.4614, 0.6338, 0.1893], ["C", "2i", 0.4632, 0.7509, 0.2674], ["H", "2i", 0.0121, 0.247, 0.9355], ["H", "2i", 0.0654, 0.6981, 0.7942], ["H", "2i", 0.0643, 0.587, 0.1584], ["H", "2i", 0.1249, 0.3983, 0.5423], ["H", "2i", 0.1353, 0.1759, 0.0592], ["H", "2i", 0.1276, 0.9777, 0.2377], ["H", "2i", 0.1821, 0.625, 0.9189], ["H", "2i", 0.1375, 0.1991, 0.7055], ["H", "2i", 0.1767, 0.5182, 0.2863], ["H", "2i", 0.2547, 0.4509, 0.0183], ["H", "2i", 0.2533, 0.9597, 0.0298], ["H", "2i", 0.2628, 0.1215, 0.827], ["H", "2i", 0.2954, 0.9115, 0.8776], ["H", "2i", 0.3337, 0.8769, 0.5066], ["H", "2i", 0.3109, 0.7958, 0.2363], ["H", "2i", 0.3674, 0.3808, 0.1452], ["H", "2i", 0.4209, 0.8402, 1.0018], ["H", "2i", 0.3873, 0.4113, 0.7777], ["H", "2i", 0.3966, 0.6318, 0.6299], ["H", "2i", 0.4478, 0.1655, 0.2731], ["H", "2i", 0.4285, 0.7264, 0.3622], ["H", "2i", 0.4999, 0.6575, 0.094], ["O", "2i", 0.0263, 0.6699, 0.4592], ["O", "2i", 0.3153, 0.0569, 0.6512], ["N", "2i", 0.4036, 0.4509, 0.4952]], "relaxed_in": "r²SCAN+rVV10", "starting_structure": "a measured one from the Crystallography Open Database"}, "ground_state": {"method": "r²SCAN+rVV10", "program": "dft", "energy_above_hull_meV_per_atom": 132, "magnetic_order": "none"}, "notes_on_the_results": {"notes": ["By Löwdin's projections, N's p orbital along the axis of Vzz holds 1.50 electrons, and the two across it 1.15 each on average. These counts move charge from anions to cations, so they compare only between sites with like neighbours, and to about 0.03 electron. In our tests such counts followed large changes of a gradient, but not always those of about 10%.", "The remaining notes are on the crystal's structure and ground state.", "Its volume ends 6% smaller than in the measured structure from which it began. The calculation leaves out thermal and zero-point expansion."]}, "run_times": {"this_property": ["r²SCAN+rVV10 single point with electric field gradients (80 atoms, 63 k-points): 27 s on 16 vCPUs (Intel Xeon).", "r²SCAN+rVV10 single point (80 atoms, 63 k-points): 60 s on 16 vCPUs (Intel Xeon).", "Together these used 23 vCPU-minutes."]}}